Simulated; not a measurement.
{"formula": "C9H14BrCl3", "space_group": "P-1", "property": "effective masses", "method": {"name": "r²SCAN+rVV10 without spin–orbit coupling or phonons, as the bare bands' conductivity masses, averaged over each edge's carriers at 300 K", "program": "The DFT code and BoltzTraP2 26.3.1"}, "notes": ["A carrier's mass is the harmonic mean over directions.", "The distance to the next band is the least at one k-point, among the states within 0.1 eV of the edge.", "A density-of-states mass gives the effective density of states at 300 K, and can lie under the conductivity mass where a band isn't parabolic.", "Values are capped at 50 mₑ. A heavier mass is only rough, and the interpolation's noise can make it far too light.", "Coordinates of k are in the reciprocal axes of the conventional cell.", "The remaining notes are on the crystal's structure and ground state.", "In a crystal of molecules, the gap in r²SCAN+rVV10 was typically 35 to 45% narrower than by G₀W₀ in our tests."], "caution": "Some of these results are doubtful; see the notes after them.", "structure": {"cell": {"a": 7.433, "b": 8.739, "c": 9.116, "alpha": 89.5, "beta": 77.97, "gamma": 71.65}, "sites": [["C", "2i", 0.0498, 0.3605, 0.1671], ["C", "2i", 0.0804, 0.4852, 0.2677], ["C", "2i", 0.1308, 0.1816, 0.1948], ["C", "2i", 0.2934, 0.482, 0.2461], ["C", "2i", 0.3068, 0.6532, 0.2327], ["C", "2i", 0.353, 0.111, 0.1693], ["C", "2i", 0.3564, 0.2434, 0.4225], ["C", "2i", 0.3962, 0.3973, 0.3689], ["C", "2i", 0.4266, 0.0968, 0.3136], ["H", "2i", -0.0089, 0.6044, 0.2435], ["H", "2i", 0.0235, 0.4705, 0.3858], ["H", "2i", 0.0626, 0.1577, 0.3074], ["H", "2i", 0.1069, 0.6108, 0.8223], ["H", "2i", 0.0839, 0.1149, 0.1174], ["H", "2i", 0.1084, 0.3784, 0.0498], ["H", "2i", 0.2005, 0.2661, 0.4644], ["H", "2i", 0.3509, 0.482, 0.4676], ["H", "2i", 0.3744, 0.4224, 0.1362], ["H", "2i", 0.3956, -0.0035, 0.3739], ["H", "2i", 0.4004, -0.0101, 0.1154], ["H", "2i", 0.4216, 0.1818, 0.091], ["H", "2i", 0.4197, 0.2102, 0.5206], ["H", "2i", 0.4472, 0.6289, 0.6695], ["Br", "2i", 0.2823, 0.9811, 0.7415], ["Cl", "2i", 0.1704, 0.7806, 0.3981], ["Cl", "2i", 0.2188, 0.7436, 0.0737], ["Cl", "2i", 0.4461, 0.348, 0.7945]], "relaxed_in": "r²SCAN+rVV10", "starting_structure": "a measured one from the Crystallography Open Database"}, "values": {"electron_mass_mₑ": 4.8, "electron_masses_by_direction_mₑ": {"at 13° from a": 3.4, "at 16° from [011]": 4.0, "at 20° from [01−1]": 13}, "electron_density_of_states_mass_mₑ": 4.0, "effective_density_of_conduction_states_at_300_K_per_cm3": 2e+20, "conduction_bottom_at": "Γ", "distance_to_the_next_conduction_band_eV": 0.04, "hole_mass_mₑ": 22, "hole_masses_by_direction_mₑ": {"at 5° from a": 13, "at 12° from c": 21, "at 10° from the normal to the ac plane": "over 50"}, "hole_density_of_states_mass_mₑ": 13, "effective_density_of_valence_states_at_300_K_per_cm3": 1.2e+21, "valence_top_at": "Γ", "distance_to_the_next_valence_band_eV": 0.01}, "ground_state": {"method": "r²SCAN+rVV10", "program": "dft", "energy_above_hull_meV_per_atom": 95, "magnetic_order": "none"}, "notes_on_the_results": {"notes": ["Holes, whose edge lies at Γ: 12.6 mₑ at 5° from a, 21.3 at 12° from c and 100 at 10° from the normal to the ac plane, with a harmonic mean of 22.0. Their density-of-states mass, with all bands and valleys, is 13.4 mₑ. At the edge's own wavevector, the next band lies 0.12 eV lower. Among the states within 0.1 eV of the edge, that vertical distance falls to about 0.01 eV.", "With spin–orbit coupling the valence top is at a point near k = (0.17, 0.08, −0.08), so the holes' masses may differ from these."], "on_the_method": {"known_error": "We have no test on crystals of molecules or on bands as narrow as its electrons' and holes', whose masses depend strongly on the functional, and whose real carriers often hop as small polarons."}}, "run_times": {"this_property": ["r²SCAN+rVV10 single point with band energies, 6 runs (54 atoms, 18 k-points): from 6 s (bands at 1 k-point) to 51 s (bands at 320 k-points) on 16 vCPUs (AMD EPYC), summing to 2.7 min.", "BoltzTraP2, band interpolation and Boltzmann transport (54 atoms, 6 bands, 302 irreducible k-points): 5 s on 4 vCPUs (AMD EPYC).", "Together these used 43 vCPU-minutes."]}}